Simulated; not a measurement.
{"formula": "HoMn2", "space_group": "P6_3/mmc", "property": "orbital make-up of the electronic states", "method": {"name": "r²SCAN, with Löwdin's projections of the states", "program": "our DFT code", "known_error": "In our tests on 61 crystals, our DFT code and VASP agreed within 0.05 eV on a centre and 1 point on a share nine times in ten, but another choice of orbitals often changes a share by 10 to 60% of itself, and typically moves a centre by 0.1 eV, or by 0.3 for an early metal's d and 0.7 for a metal's p."}, "notes": ["Our DFT code projects the states on free atoms' orbitals, made orthogonal by Löwdin's method, and our own script averages over energy, so counts and shares are approximate.", "A shell's centre is the mean energy of the middle 80% of its filled states, over all its element's atoms, and its marks are the means around their 10% and 90% points. Its count includes its share of the bonds, so a formally empty shell has one too.", "Energies are from the Fermi level, and states are counted down to −12 eV, or −17 for Ho 5d. A shell may have gaps between its marks, so its centre is a mean and needn't be a level. Weight in a distant band can pull a mark far out, and the centre too.", "Densities of states are of both spins, and are converged to about 5%, except beside narrow peaks and in dips. Those at the Fermi level are averaged over about 0.1 eV, so beside a steep edge they take in its tail.", "The rest of the states lies in shells that aren't named, such as most elements' outer s, or in no orbital, as between the atoms. Most metals' empty p shells aren't projected on, so their neighbours' counts and shares take in part of that weight.", "The d shell of Ho is wide enough to take in part of the neighbours' states, so its weight in the filled states and at the Fermi level can be too high.", "The remaining notes are on the crystal's structure and ground state.", "A real form can lie above another if it is made at high pressure or temperature. DFT can also misrank two forms, as r²SCAN puts rutile above anatase, and hcp Co above bcc.", "Ho is calculated as trivalent, with its 4f electrons held in the core, so their moment and levels are left out. Its PAW file is pslibrary's, regenerated with an added f projector that was set by agreement with VASP.", "r²SCAN can give a metal moments that are too large, or that the real one lacks, and can choose the wrong order.", "r²SCAN's large moments on Mn made several metals' volumes over 5% too large in our tests."], "caution": "The crystal's structure or ground state is in some doubt; see the notes after the results.", "structure": {"cell": {"a": 5.498, "c": 9.02}, "sites": [["Ho", "4f", "1/3", "2/3", 0.0622], ["Mn", "2a", 0, 0, 0], ["Mn", "6h", 0.8325, 0.665, 0.25]], "relaxed_in": "r²SCAN", "starting_structure": "a calculated one from the Materials Project"}, "values": {"filled_shells": {"Ho 5d": {"electrons_per_atom": 2.4, "centre_eV": -1.69, "lower_mark_eV": -4.1, "upper_mark_eV": -0.2}, "Mn 3d": {"electrons_per_atom": 5.5, "centre_eV": -3.24, "lower_mark_eV": -4.1, "upper_mark_eV": -1.2}}, "states_at_the_fermi_level_per_eV_per_atom": 0.77, "mean_states_per_eV_per_atom_in_ranges_from_the_fermi_level": {"−1.5 to 0 eV": 0.82, "−0.3 to 0 eV": 0.99, "0 to 0.3 eV": 0.76, "0 to 1.5 eV": 1.19}, "shares_at_the_fermi_level_percent": {"Mn 3d": 45, "Ho 5d": 33, "the rest": 22}, "states_at_the_fermi_level_per_eV_per_atom_of_its_element": {"Ho 5d": 0.75, "Mn 3d": 0.52}}, "ground_state": {"method": "r²SCAN", "program": "our DFT code", "energy_above_hull_meV_per_atom": 11, "magnetic_order_without_4f_moments": "antiferromagnetic"}, "notes_on_the_results": {"notes": ["Within 1.5 eV of the Fermi level the density of states, per eV and atom and averaged over about 0.1 eV, is highest (1.58) at +0.85 eV. Within 1.5 eV of the Fermi level it is lowest (0.51) at the lower end of that range.", "The remaining notes are on the crystal's structure and ground state.", "The crystal lies 11 meV per atom above another structure of this formula, a measured one (COD 1541173) in space group Fd-3m.", "A non-collinear magnetic order, of which none was calculated, is likely to be lower.", "In its magnetic order, a distortion strains the crystal by up to 0.5% and shifts atoms by up to 0.09 Å, which is averaged out in the structure that is given."]}, "run_times": {"this_property": ["Our DFT code, r²SCAN single point with density of states (24 atoms, 112 k-points, 672-point k-mesh for the density of states, spin-polarised): 14 min on 16 vCPUs (AMD EPYC)."]}}